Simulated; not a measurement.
{"formula": "Ga2O3", "space_group": "Pna2_1", "property": "refractive index and optical absorption", "method": {"name": "r²SCAN by independent particles, moved to HSE06's gap, without excitons, local fields, phonons or spin–orbit coupling", "program": "dft", "known_error": "In our tests on 54 crystals with direct gaps over 1.2 eV, it missed the refractive index measured below the gap by 3% on average, while Abbe numbers were about a quarter too high, and absorption near the edge was often only half the measured."}, "notes": ["The remaining notes are on the crystal's structure and ground state.", "The gap in r²SCAN is typically 20 to 30% too narrow, by our tests."], "caution": "The crystal's structure or ground state is in some doubt; see the notes after the results.", "values": {"refractive_index_at_long_wavelengths": 1.89, "electronic_permittivity": 3.56, "refractive_index_at_589_nm": 1.92, "refractive_index_at_589_nm_by_polarisation": {"along a": 1.93, "along b": 1.91, "along c": 1.91}, "birefringence_at_long_wavelengths": 0.024, "birefringence_at_589_nm": 0.023, "abbe_number": 44, "onset_of_direct_absorption_at_1_per_μm_eV": 4.35, "onset_above_band_gap_eV": 0.06, "onset_of_direct_absorption_at_10_per_μm_eV": 5.56, "direct_absorption_at_589_nm_per_μm": 0, "efficiency_of_an_ideal_solar_cell_0.5_μm_thick_by_direct_absorption_percent": 0.0}, "measured": ["Measured on Ga2O3 (β, C2/m): electronic permittivity 3.57.", "Measured on Ga2O3 (Pna21): refractive index 1.94 (film, 185 nm, at 633 nm, spectroscopic ellipsometry).", "Measured on Ga2O3 (Pna21): refractive index 1.98 (film, 273 nm, at 633 nm, spectroscopic ellipsometry)."], "structure": {"cell": {"a": 5.043, "b": 8.671, "c": 9.285}, "sites": [["Ga", "4a", 0.1788, 0.0319, 0], ["Ga", "4a", 0.1785, 0.3483, 0.2023], ["Ga", "4a", 0.1875, 0.6617, 0.013], ["Ga", "4a", 0.1922, 0.3493, 0.7907], ["O", "4a", 0.021, 0.1675, 0.1422], ["O", "4a", 0.0221, 0.4881, 0.637], ["O", "4a", 0.0272, 0.8247, 0.1306], ["O", "4a", 0.1509, 0.0019, 0.4075], ["O", "4a", 0.1508, 0.6708, 0.375], ["O", "4a", 0.1536, 0.3409, 0.4018]], "relaxed_in": "r²SCAN", "starting_structure": "a calculated one from the Materials Cloud three-dimensional crystals database, as copied in the data set Massive Atomic Diversity"}, "ground_state": {"method": "r²SCAN", "program": "dft", "energy_above_hull_meV_per_atom": 16, "magnetic_order": "none"}, "notes_on_the_results": {"notes": ["Every transition is moved up by 1.13 eV, which makes the least direct gap 4.28 eV, as in HSE06. That is also its band gap.", "The transition across r²SCAN's least direct gap, at Γ, is allowed: its Kane energy 2|p|²/m is 2.09 eV, as a mean over polarisations (0.00 along a, 0.00 along b and 6.3 along c).", "Some polarisation reaches 1 per μm at 4.30 eV, and at 4.46 eV all of them do, a spread of 0.16 eV. By axis, it is first reached at 4.37 eV along a, 4.46 eV along b and 4.30 eV along c.", "The onsets share the error of HSE06's gap. In our tests on crystals other than halides to which it gave 4 to 6 eV, HSE06 missed 14 measured band gaps by 0.4 eV on average, nearly always too narrow, and 28 edges of absorption by as much, either way.", "The remaining notes are on the crystal's structure and ground state.", "The crystal lies 16 meV per atom above another structure of this formula, a measured one (COD 2004987) in space group C2/m."]}, "run_times": {"this_property": ["HSE06 single point with band energies (40 atoms, 16 k-points, bands at 1 k-point): 68 s on 16 vCPUs (AMD EPYC).", "r²SCAN single point with independent-particle optics, 2 runs (40 atoms, 54 k-points): 24 s (1 k-point for the optics, 57 empty bands) and 8.3 min (98 empty bands) on 16 vCPUs (AMD EPYC).", "Together these used 2.6 vCPU-hours."]}}